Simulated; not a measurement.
{"formula": "Sr6PN2Cl3", "space_group": "C2/m", "property": "spin–orbit splittings at the band edges", "method": {"name": "r²SCAN with spin–orbit coupling", "program": "dft", "known_error": "In our tests on 11 semiconductors with no atom heavier than tellurium, r²SCAN's split-off energies were typically 5% under the measured ones (in Carrier and Wei, arXiv:cond-mat/0403409), while its gaps are usually too narrow, and its spin splittings have had only one test against measurement (Sakano et al., arXiv:1205.3005)."}, "notes": ["The bands, and so the gap, were made self-consistent with spin–orbit coupling, with no atom moved.", "The crystal has an inversion, which with time reversal keeps every level twofold, so no band's spins are split.", "Coordinates of k are in the reciprocal axes of the conventional cell.", "The remaining notes are on the crystal's structure and ground state.", "The gap in r²SCAN+rVV10 is typically 20 to 30% too narrow, by our tests."], "structure": {"cell": {"a": 7.006, "b": 12.133, "c": 7.427, "beta": 108.49}, "sites": [["Sr", "4i", 0.2971, 0, 0.8004], ["Sr", "8j", 0.2491, 0.1822, 0.1989], ["P", "2a", 0, 0, 0], ["N", "4g", 0, 0.3331, 0], ["Cl", "2d", 0, 0.5, 0.5], ["Cl", "4h", 0, 0.1633, 0.5]], "relaxed_in": "r²SCAN+rVV10", "starting_structure": "a calculated one from the Alexandria database"}, "values": {"r²SCAN_gap_without_the_coupling_eV": 2.0, "r²SCAN_gap_with_the_coupling_eV": 2.0, "valence_top_at": "zone-boundary point k = (0, 1, 0)", "conduction_bottom_at": "zone-boundary point k = (0.5, 0.5, −0.5)", "valence_spin_splitting_meV": 0, "valence_spin_splitting_coefficient_α_eV_Å": 0, "conduction_spin_splitting_meV": 0, "conduction_spin_splitting_coefficient_α_eV_Å": 0}, "ground_state": {"method": "r²SCAN+rVV10", "program": "dft", "energy_above_hull_meV_per_atom": 36, "magnetic_order": "none"}, "notes_on_the_results": {"notes": ["Without the coupling, neither edge is a threefold level that lies clear of the other bands, so no split-off energy is given."]}, "run_times": {"this_property": ["r²SCAN single point, 2 runs (12 atoms): 14 s (32 k-points) and 22 s (135 k-points) on 4 vCPUs (Intel Xeon).", "r²SCAN single point with band energies (12 atoms, 32 k-points, bands at 85 k-points): 13 s on 16 vCPUs (Intel Xeon).", "r²SCAN single point with band energies (12 atoms, 32 k-points, bands at 27 k-points): 18 s on 4 vCPUs (Intel Xeon).", "r²SCAN+SOC single point with band energies (12 atoms, 32 k-points, with a search for the band edges over many further k-points): 20 s on 16 vCPUs (Intel Xeon).", "Together these used 12 vCPU-minutes."]}}